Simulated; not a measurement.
{"formula": "K2(HCO3)F·H2O", "space_group": "P2_1/m", "property": "effective masses", "method": {"name": "r²SCAN without spin–orbit coupling or phonons, as the bare bands' conductivity masses, averaged over each edge's carriers at 300 K", "program": "The DFT code and BoltzTraP2 26.3.1", "known_error": "We have no test on bands as narrow as its holes', whose masses depend strongly on the functional, and whose real carriers often hop as small polarons, while in our tests the electrons' masses of 12 semiconductors were 8% off HSE06's."}, "notes": ["A carrier's mass is the harmonic mean over directions.", "The distance to the next band is the least at one k-point, among the states within 0.1 eV of the edge.", "Values are capped at 50 mₑ. A heavier mass is only rough, and the interpolation's noise can make it far too light.", "Coordinates of k are in the reciprocal axes of the conventional cell.", "The remaining notes are on the crystal's structure and ground state.", "The gap in r²SCAN is typically 20 to 30% too narrow, by our tests."], "structure": {"cell": {"a": 5.431, "b": 7.152, "c": 7.443, "beta": 105.36}, "sites": [["K", "4f", 0.2048, 0.0033, 0.2657], ["H", "2e", 0.2881, 0.25, 0.8562], ["H", "2e", 0.291, 0.25, 0.6465], ["H", "2e", 0.6881, 0.25, 0.3901], ["C", "2e", 0.6902, 0.25, 0.1292], ["O", "2e", 0.1764, 0.25, 0.7279], ["O", "2e", 0.4503, 0.25, 0.0876], ["O", "2e", 0.8166, 0.25, 0.3141], ["O", "2e", 0.8313, 0.25, 0.0203], ["F", "2e", 0.5022, 0.25, 0.5103]], "relaxed_in": "r²SCAN", "starting_structure": "a measured one from the Crystallography Open Database"}, "values": {"electron_mass_mₑ": 0.61, "electron_masses_by_direction_mₑ": {"at 5° from the normal to the ab plane": 0.57, "along b": 0.63, "at 5° from a": 0.64}, "electron_density_of_states_mass_mₑ": 0.61, "effective_density_of_conduction_states_at_300_K_per_cm3": 1.2e+19, "conduction_bottom_at": "Γ", "distance_to_the_next_conduction_band_eV": 1.05, "hole_mass_mₑ": 15, "hole_masses_by_direction_mₑ": {"along a": 5.3, "normal to the ab plane": "over 50", "along b": "over 50"}, "hole_density_of_states_mass_mₑ": 24, "effective_density_of_valence_states_at_300_K_per_cm3": 2.9e+21, "valence_top_at": "near k = (0.08, 0, −0.27)", "distance_to_the_next_valence_band_eV": 0.0}, "ground_state": {"method": "r²SCAN", "program": "dft", "energy_above_hull_meV_per_atom": 0, "magnetic_order": "none"}, "notes_on_the_results": {"notes": ["The valence band comes within 0.02 eV of its top at Γ too.", "Holes, whose edge lies at a point near k = (0.08, 0, −0.27): 5.31 mₑ along a, 87 normal to the ab plane and 150 along b, with a harmonic mean of 14.5. Their band comes within 0.02 eV of that edge at Γ, where the gap counts as direct. Their density-of-states mass, with all bands and valleys, is 23.5 mₑ. At the edge's own wavevector, the next band lies 0.03 eV lower. Among the states within 0.1 eV of the edge, that vertical distance falls to zero."]}, "run_times": {"this_property": ["r²SCAN single point with band energies, 5 runs (22 atoms, 36 k-points): from 8 s (bands at 65 k-points) to 22 s (bands at 320 k-points) on 16 vCPUs (AMD EPYC), summing to 74 s.", "r²SCAN single point with band energies (22 atoms, 36 k-points, bands at 1 k-point): 9 s on 4 vCPUs (AMD EPYC).", "BoltzTraP2, band interpolation and Boltzmann transport (22 atoms, 3 bands, 373 irreducible k-points): 4 s on 4 vCPUs (Intel Xeon).", "Together these used 21 vCPU-minutes."]}}